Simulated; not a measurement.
{"formula": "SrGaAlS4", "space_group": "P4/nbm", "property": "Seebeck coefficient against doping and temperature", "of": {"carriers": "holes"}, "method": {"name": "Boltzmann equation at a constant relaxation time, on r²SCAN's bands with spin–orbit coupling", "program": "The DFT code and BoltzTraP2 26.3.1", "known_error": "In our only tests with gaps over 1 eV in r²SCAN, on three oxides and TiCoSb, whose gaps reach 2.2 eV, it fell short of all 14 measured coefficients, typically by a third."}, "notes": ["BoltzTraP2 interpolated the bands from 161 k-points that symmetry leaves distinct, and misses further points near the edges by about 2 meV.", "Each mass is that of one parabolic band with as many holes and the same conductivity or Seebeck coefficient.", "The values without an axis are for grains of all orientations side by side.", "While one sign of carrier conducts, the coefficient depends on how the relaxation time changes with energy, and not on its length. The second set of values has scattering in proportion to the density of states, which in doped crystals missed measurements by more, nearly always falling short, and sometimes had the wrong sign.", "The highest power factor is sought among the dopings of 10¹⁷ to 10²¹ per cm³ that give the coefficient the carriers' own sign, and leave the Fermi level within 0.5 eV of the gap.", "Doping only moves the Fermi level in the static crystal's bands, which is crude at 10²¹ per cm³. Phonon drag and polarons are left out, and whether the crystal can be so doped or so heated isn't calculated.", "The remaining notes are on the crystal's structure and ground state.", "The gap in r²SCAN is typically 20 to 30% too narrow, by our tests."], "values": {"net_doping_per_cm3": [1e+18, 1e+19, 1e+20, 1e+21], "seebeck_coefficient_microvolt_per_K": {"300 K": [653, 455, 259, 78], "600 K": [720, 521, 323, 132], "900 K": [759, 560, 362, 168]}, "seebeck_coefficient_with_scattering_by_density_of_states_microvolt_per_K": {"300 K": [624, 426, 234, 60], "600 K": [691, 492, 295, 99], "900 K": [724, 526, 327, 129]}, "seebeck_coefficient_by_axis_microvolt_per_K": {"a": {"300 K": [652, 454, 257, 76], "600 K": [716, 518, 320, 126], "900 K": [752, 554, 356, 160]}, "c": {"300 K": [658, 460, 263, 83], "600 K": [730, 531, 334, 145], "900 K": [774, 576, 378, 186]}}, "conductivity_over_relaxation_time_1e18_per_ohm_m_s": {"300 K": [0.026, 0.26, 2.6, 23], "600 K": [0.023, 0.23, 2.3, 20], "900 K": [0.019, 0.19, 1.9, 17]}, "conductivity_over_relaxation_time_by_axis_1e18_per_ohm_m_s": {"a": {"300 K": [0.03, 0.3, 2.9, 26], "600 K": [0.025, 0.25, 2.5, 22], "900 K": [0.021, 0.21, 2.1, 18]}, "c": {"300 K": [0.02, 0.2, 1.9, 18], "600 K": [0.018, 0.18, 1.8, 17], "900 K": [0.016, 0.16, 1.6, 15]}}, "fermi_level_below_the_valence_band_top_eV": {"300 K": [-0.14, -0.08, -0.01, 0.09], "600 K": [-0.32, -0.2, -0.08, 0.07], "900 K": [-0.53, -0.35, -0.17, 0.04]}, "conductivity_mass_in_electron_masses": {"300 K": [1.1, 1.1, 1.1, 1.2], "600 K": [1.2, 1.2, 1.2, 1.4], "900 K": [1.5, 1.5, 1.5, 1.6]}, "seebeck_mass_in_electron_masses": {"300 K": [3.5, 3.4, 3.4, 2.7], "600 K": [2.9, 2.9, 2.8, 2.5], "900 K": [2.6, 2.6, 2.6, 2.4]}, "highest_power_factor_over_relaxation_time_1e10_W_per_m_K2_s": {"300 K": 21, "600 K": 38, "900 K": 49}, "doping_at_that_power_factor_per_cm3": {"300 K": 3e+20, "600 K": 6e+20, "900 K": 9e+20}, "seebeck_coefficient_at_that_power_factor_microvolt_per_K": {"300 K": 167, "600 K": 174, "900 K": 180}, "gap_of_these_bands_eV": 3.11}, "structure": {"origin_choice": 2, "cell": {"a": 7.487, "c": 5.948}, "sites": [["Sr", "2a", 0.25, 0.25, 0], ["Ga", "2d", 0.75, 0.25, 0.5], ["Al", "2c", 0.75, 0.25, 0], ["S", "8m", 0.0873, 0.9127, 0.2445]], "relaxed_in": "r²SCAN", "starting_structure": "a calculated one, made by putting other elements into a structure from the Materials Project or the Crystallography Open Database and relaxing it with the learned potential PET-OMat"}, "ground_state": {"method": "r²SCAN", "program": "dft", "energy_above_hull_meV_per_atom": 21, "magnetic_order": "none"}, "notes_on_the_results": {"notes": ["The bands have a gap of 3.11 eV, against a gap of 3.11 eV without spin–orbit coupling.", "Within 0.3 eV of their top, the valence bands have maxima at a point near k = (0.25, 0.25, 0) (4 valleys), at M (one valley, 0.03 eV lower), at Γ (one valley, 0.06 eV lower), at Γ (one valley, 0.16 eV lower) and further off at other points. Here k is in the reciprocal axes of the conventional cell. Valleys with a barrier of under 15 meV between them count as one."]}, "run_times": {"this_property": ["r²SCAN+SOC single point with band energies, 3 runs (14 atoms, 36 k-points): from 15 s (bands at 24 k-points) to 34 s (bands at 98 k-points) on 16 vCPUs (AMD EPYC), summing to 78 s.", "BoltzTraP2, band interpolation and Boltzmann transport (14 atoms, 14 bands, 161 irreducible k-points): 5 s on 4 vCPUs (Intel Xeon).", "BoltzTraP2, band interpolation and search for valleys (14 atoms, 14 bands, 161 irreducible k-points): 3 s on 4 vCPUs (Intel Xeon).", "Together these used 21 vCPU-minutes."]}}